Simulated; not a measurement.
{"film": "Cu", "face": "Cu(111)", "precursor": "Cu(acac)2", "co_reactants": ["H2O"], "abbreviations": {"Hacac": "acetylacetone (enol), C5H8O2", "acac": "acetylacetonate, C5H7O2"}, "about": "A calculated cycle of thermal atomic layer deposition (ALD), in growth on one face of the film itself, so it says nothing of nucleation on another material. Its values are calculated, and use a measurement only where they say so. The precursor and the process may never have been tried, and volatility wasn't calculated. * marks an adsorbed species, (g) a gas and (s) a solid. Formulas show which atoms are joined, and no multiple bonds.", "caveat": "In rev-vdW-DF2's tests of this slab with Cl, CO and an adatom, a finer k-mesh than the energies' moved an energy of adsorption by up to 0.02 eV (1.4%), a wider cell (where the site was the same) by 0.03 eV (2.2%), and more held layers by 0.04 eV (3.0%), where the percentages are of those energies' mean size.", "series": ["Thermal ALD on Cu(111) with H2O, in which the metal's precursor changes", "Thermal ALD on Cu(111) from Cu(acac)2, in which the co-reactant changes", "Thermal ALD from Cu(acac)2 and H2O, in which the film or its face changes"], "conditions": "Cu(acac)2 at 10 Pa for 2 s, then H2O at 100 Pa for 10 s, each followed by 5 s in vacuum.", "method": {"slab": "The slab was cut from the crystal at rev-vdW-DF2's lattice (a = 3.608 Å), and is 6.2 Å thick, with its lowest 50% of atoms held.", "dft": "Plane-wave PAW DFT in our DFT code. Each adsorbed fragment and each step was calculated alone on a slab about 11 to 14 Å wide. Learned potentials proposed poses and paths, and rev-vdW-DF2 gave the structures and the adsorbates' harmonic vibrations. r²SCAN+rVV10, optB88-vdW and RPBE are single points on those. optB88-vdW is close kin to rev-vdW-DF2, so their agreement shows little. RPBE has no dispersion, and can leave a molecule unbound on those structures, which acts as a false barrier to its landing, so its kinetics means little for bulky precursors.", "network": "The steps were listed by rule: the loss of each ligand, the scissions of small fragments, chosen transfers of H and of ligands, and the ways to volatile products. A step outside that list may be faster. A metal complex or silane that any of our cycles doses is taken only in the pose in which it lands, even where a step makes it on the face. Some have a form that is lower by 0.2 to about 2 eV, so such a step can be far too slow. A larger ligand breaks down only by the one or two routes that a rough search with the learned potential PET-MAD found easiest, and takes H in one order. That choice matters: for one Ru precursor, adding other cycles' carbon fragments cut the growth 7 to 600 times, and the precursor's own deposition thousands of times.", "rates": "Harmonic transition-state theory, on the adsorbates' own modes less a saddle's lowest, with those under 50 cm⁻¹ raised to that, and ideal gases with their full entropy. There's no tunnelling, and equivalent paths count once. Diffusion and a molecule's landing in its adsorbed state are assumed to have no barrier. An atom joins or leaves a solid, with no barrier, as a bare adatom. On a flat face a lone one usually lies well above the solid, so the last ligand may leave more easily at a real step or island. A metal atom can also do so with one of the face's O, as at a kink, and in a further run with one halogen. Either can give etching, which may or may not be real. Where DFT's layers of a compound film's own elements, or of Al or Zn, gather into islands, atoms also pass straight between those and the solids, which can speed etching as well as growth, though a step's values are a lone adatom's. Other atoms first have to leave theirs.", "simulation": "Our own mean-field rate equations, with 15 sites a nm² and nothing fitted to measurements, ran from the clean face for up to 100 cycles. Residues can go on building up for thousands, so even a growth that isn't marked as still changing may later fall, or stop. By-products never return, one with a metal, Si or B but no C or H leaves no faster than its vapour pressure in that functional allows (where it isn't also a reactant, and the calculated solids and 100 Pa of O2 can make it up; RPBE's is often many powers of ten above the others', and can give false etching), and the face keeps its structure. In a cycle, residues stay on top and block the face, and a solid that their chemical potentials favour is only noted. The precursor was also run by itself, on the steps that all its cycles on this face share, and once more with its metal's carbides, nitrides, oxides and phosphides free to grow and one atomic layer of the film within reach. Any carbon of its own can also become graphite, with no barrier, in a third such run, and in no other. In those three its own O, and its N except on a nitride, are crowded as its other fragments are. No other solid has a surface of its own, so the model can miss the growth of an oxide that ends a real window. The cycles ended sooner only where they repeated exactly, or were very slow to integrate. Any others are marked as still changing if their deposit varied by over 5% plus 0.005 atoms a nm² in the last 30, unless they swing. A swing's mean can depend on the time steps. Bare foreign adatoms that are under 1e-20 a site name no solid, unless the face also holds islands of them, or bare carbon chains.", "crowding": "A fragment's binding weakens as in DFT's layers of it, or of one with the same two or more atoms other than H, and steeply beyond the densest, which a small cell can make too sharp for a large ligand. Any other, and NH3, is raised by the layer's spreading pressure times its van der Waals footprint, and if it's volatile by at most its binding. Any attraction in DFT's layers is left out, unless single atoms gather into islands. A gas with a calculated vapour pressure counts as volatile above 1e-4 Pa, a sharp switch that can itself start or stop the growth. Only this cycle's own layers lend their curves, so another cycle on this face may crowd the same fragment differently. A molecule that may lie on top of the layer takes almost no room, so one that evaporates slowly can pile up past a layer. A metal complex's saddle is raised as its reactants are, and any other by the mean of its two sides. There are no hydrogen bonds between unlike species, so NH3 and H2O are hindered too much. In 5678 of our rev-vdW-DF2 calculations of a fragment or a saddle in a layer of another, made after this rule was chosen, the mean rise was 0.52 eV, and 0.80 eV by this rule, whose mean error was 0.50 eV (77% of the rises' mean size). 40% of those layers were of O, CO, Cl or F, and 75% on pure metals. A full layer can jam, since a step's products need their whole size in it, which can give a false lack of growth. Growth can be very sensitive to those sizes: making one residue 7% smaller cut one cycle's a hundredfold, and giving fragments that differ only in H their own sizes, in place of one, moved some onsets by over 200 K, in several functionals alike. The model also assumes that H crowds only H, that bare metal atoms crowd only each other, that a co-reactant's own O, N, halogen, Si, B, Al or Zn species crowd only each other (but for O beside a halide or oxide precursor), and that all the rest crowd each other. In DFT's layers those groups do crowd each other. The assumption stands in for a real layer's defects and for reactions on top of it, so the groups' amounts can add up to more than a real face holds. One further run has a single group. Where a layer was calculated in two cells, and its lone fragment binds more strongly in the wider one than in the narrower, that gain is left out, as is any smaller repulsion."}, "checks_against_measurements": ["This model missed our pass mark against published processes (70% of each outcome right, and temperatures within 50 K, better than guessing their median and 75% in order). So did an earlier version, whose cases guided its changes. It ran at its own doses, on flat faces, and is fitted to no case, but wasn't built blind to any. Growth counted, self-limited or not, at any temperature that the paper tried, unless one foreign solid stayed favoured. The figures are rev-vdW-DF2's. Its new cases are too few for a pass. Of 6 processes that grew the metal, it grew it in 3, but all of those are just old cases with one more dose. In 6 that grew an oxide or a nitride, it grew no metal, but nothing else either. For 7 precursors, its temperatures of decomposition were a mean 219 K from the published ones (42% of the absolute temperature; +162 K with its sign), or 120 K (23%; +40 K) if their carbon can become graphite, against 85 K for guessing their median. Many of the published ones are only upper bounds, and one is disputed. On the old cases, which are no test of the changes, it grew the metal in 19 of the 24 that did (RPBE in 4, and rev-vdW-DF2 in 2 if every adsorbate crowds every other), and wrongly in 3 of the 11 that didn't. It was off by 78 K (16%; +58 K) in 18 lowest reported temperatures of growth, against 47 K for guessing, and by 267 K (50%; +255 K) in 8 of decomposition, or 126 K (24%; +37 K) with graphite, against 86 K. Temperatures outside 50 to 650 °C count as those ends, and without graphite 9 of the 15 precursors didn't decompose below 650 °C. Most of the processes that grew the metal burn the ligands of Ru, Rh or Ir, and none confirms the model's growth from a chloride, or of a silicide or an aluminide.", "The model also missed our pass mark on published processes for Co, Cu, Ni, Pt, W and four nitrides, with no silicide or aluminide among them. They were listed beforehand, but the model was then changed after runs on closely related cycles, and a few weren't calculated. In rev-vdW-DF2 it grew the metal in 13 of 15 that did (7 if every adsorbate crowds every other, and 4 in RPBE), though two of those were only a Cu precursor's own decomposition. The count stayed at 13 until more of nitrogen's steps were added, which made it 14, but that came after these results had been seen, so the gain is no test. It grew the metal in just 2 of 12 more that had been set aside as poorer tests. It grew a conducting nitride in 2 of 10 that did, and only from 450 °C. Of 28 that gave an oxide, another nitride or nothing, it wrongly grew the conductor in 11 (4 with that crowding), and nothing in 14. With O₂ or O₃ as the only co-reactant, all 12 processes of Co, Cu, Ni and W really gave oxides, but it gave the metal in 7. It was off by a mean 122 K (23% of the absolute temperature; +89 K with its sign) in 11 lowest reported temperatures of growth, most of all on the nitrides, against 79 K for guessing their median. In 11 temperatures of decomposition, many only bounds and none on Cu or Ni, it was off by 264 K (51%; +264 K), or 135 K (26%; +84 K) with graphite, against 66 K. Those figures count as 650 °C the 2 that didn't grow below that, and the 7 that didn't decompose (1 with graphite).", "Against the tabulated enthalpies of 26 whole reactions of 12 precursors (halides, carbonyls and RuO₄), for each molecule of precursor, the mean absolute error was 1.57 eV (47% of the mean size) in rev-vdW-DF2, 1.59 (47%) in r²SCAN+rVV10, 1.94 (57%) in optB88-vdW and 1.76 (52%) in RPBE. Every one was too far uphill in every method, so the methods' spread doesn't show this error. VASP repeated three of them in all but RPBE, and was a further 0.05 to 0.36 eV uphill (2% to 13% of the error). In rev-vdW-DF2, 93 differences between them of over 0.3 eV (5.1 on average) were 15% off, and 95% had the right sign. So rev-vdW-DF2 missed our pass mark (0.5 eV and 15%). For 3 that burn two precursors' ligands, the mean absolute error was 5.53 eV (8.9% of the mean size) in rev-vdW-DF2, 4.46 (7.1%) in r²SCAN+rVV10, 5.67 (9.1%) in optB88-vdW and 4.88 (7.8%) in RPBE. So rev-vdW-DF2 missed our pass mark (the same).", "Against 15 barriers of small molecules on Ru, Rh, Ir and NiAl, derived from measurements (three are those of functionals that match molecular beams, one of them RPBE), the mean absolute error was 0.41 eV (46% of the mean size) in rev-vdW-DF2, 0.50 (55%) in r²SCAN+rVV10, 0.35 (39%) in optB88-vdW and 0.16 (18%) in RPBE. On average rev-vdW-DF2 put the 7 from the gas 0.56 eV (77%) too low, the 5 splittings on the surface 0.29 eV (31%) too low and the 3 recombinations 0.28 eV (22%) too high. In rev-vdW-DF2, 29 differences between them of over 0.2 eV (0.87 on average) were 58% off, and 86% had the right sign. So rev-vdW-DF2 missed our pass mark (0.2 eV and 25%, with differences under 50% off and 85% right in sign). RPBE met it. Trends between faces are barely tested. No measured case had a halogen, a precursor or a large ligand, or was on Mo or a silicide.", "Against 9 binding energies of H, O and small molecules on Ru, Rh and Ir, derived from measurements, the mean absolute error was 0.33 eV (29% of the mean size) in rev-vdW-DF2, 0.49 (43%) in r²SCAN+rVV10, 0.33 (29%) in optB88-vdW and 0.29 (25%) in RPBE. In rev-vdW-DF2, all of them were too strong. RPBE's error is mostly that of NH₃ and two alkanes, which it binds too weakly or not at all. In rev-vdW-DF2, 7 differences between them of over 0.2 eV (0.61 on average) were 25% off, and 100% had the right sign. So rev-vdW-DF2 missed our pass mark (0.2 eV and 25%, with differences under 50% off and 85% right in sign). Trends between faces are barely tested. No measured case had a halogen, a precursor or a large ligand, or was on Mo or a compound."], "this_network": {"fragments": 58, "steps": {"with a saddle": 89, "with an estimated top": 1}, "layers": 11}, "how_steps_are_given": "Each functional's list is the reaction energy and the barrier (electronic, in eV), and log10 of the rate constant per second at 200, 300 and 400 °C. All are for the bare face, and count from reactants that lie apart, so crowding changes them. A rate is the constant times each reactant's coverage, and a landing's is for one site at its dose's pressure. The bonds and the prefactor are rev-vdW-DF2's, and the prefactor goes with the electronic barrier at 300 °C. The lists of fastest steps rank only scissions, chosen transfers and desorption, and not additions or most other reverse steps, which may be faster.", "cycle": {"simulation": "rev-vdW-DF2's at 400 °C", "outcome": "self-limited growth, with solid C favoured", "its last cycle's balance for each Cu atom, to two figures, without traces but with side reactions, which an endless supply of gas can make huge": "Cu(acac)2(g) → Cu(s) + 1.8 CH3CCH(g) + 2 CH2CO(g) + 0.2 CO2(g) + 0.13 HCHO(g) + 0.23 CO(g) + 1.2 H2O(g)", "route": "One closed route along that cycle's net flows, for one unit of Cu. Others run beside it, so its net reaction needn't be the balance. On balance this route takes up no H2O.", "net": {"reaction": "Cu(acac)2(g) → Cu(s) + 15/8 CH3CCH(g) + 2 CH2CO(g) + 3/8 CO2(g) + 5/4 H2O(g)", "electronic energy, and free energy at 200, 300 and 400 °C with each gas at 1 bar, in eV": {"rev-vdW-DF2": [5.67, 1.66, 0.92, 0.18], "r²SCAN+rVV10": [6.33, 2.32, 1.58, 0.84], "optB88-vdW": [5.69, 1.68, 0.94, 0.2], "RPBE": [4.56, 0.55, -0.19, -0.93]}, "agreement": "The functionals disagree on the sign at 300 °C, where they differ by up to 1.77 eV, or 195% of its mean size.", "by_other_methods": {"about": "Enthalpy at 298 K, partly from measurement. The gases and the solid's free atoms are in each method, in Gaussians, with rev-vdW-DF2's vibrations. The atoms condense by their elements' measured enthalpies of sublimation (CRC Handbook, 2000), and a compound forms from its elements in rev-vdW-DF2. It has no spin–orbit coupling, whose lowering of a heavy atom would put deposition further downhill. No rate or simulation uses it. Against the tabulated enthalpies of 12 reductions of gaseous halides and oxides by H₂, the mean absolute error was 0.46 eV (20% of the mean size) in ωB97M-V, 0.55 (23%) in ωB97M(2) and 0.35 (15%) in CCSD(T). So ωB97M-V missed our pass mark (0.5 eV and 15%). On the 26 reactions by which the slabs' methods were checked, the mean absolute error was 0.72 eV (21% of the mean size) in ωB97M-V, 0.85 (25%) in ωB97M(2) and 0.32 (9.4%) in CCSD(T). On the 3 that burn ligands, the mean absolute error was 1.68 eV (2.7% of the mean size) in ωB97M-V, 1.68 (2.7%) in ωB97M(2) and 0.32 (2.1%) in CCSD(T) (on the 1 that gave a value). No scored case had Rh or Ir.", "enthalpy_at_25_°C_eV": {"ωB97M-V": 5.22, "ωB97M(2)": 5.07}}}, "doses": [{"dose": "Cu(acac)2", "sum": "Cu(acac)2(g) → Cu(s) + 13/8 CH3CCH(g) + 2 CH2CO(g) + 1/8 CH2CC* + 1/4 CH3CC* + 5/4 H2O(g) + 3/4 O*", "steps": [{"step": "Cu(acac)2(g) → Cu(acac)2*", "rev-vdW-DF2": [-1.55, 0.0, 3.7, 3.7, 3.6], "r²SCAN+rVV10": [-2.0, 0.0, 3.7, 3.7, 3.6], "optB88-vdW": [-1.8, 0.0, 3.7, 3.7, 3.6], "RPBE": [0.94, 0.94, -11.4, -9.6, -8.2]}, {"step": "Cu(acac)2* → Cu(acac)* + acac*", "rev-vdW-DF2": [-0.04, 0.1, 11.4, 11.6, 11.7], "r²SCAN+rVV10": [-0.05, 0.1, 11.4, 11.6, 11.8], "optB88-vdW": [0.02, 0.11, 11.3, 11.5, 11.7], "RPBE": [-0.54, 0.0, 13.0, 13.1, 13.1], "bonds_at_the_saddle": "Cu–O 2.41 Å", "log10_prefactor": 12.5}, {"step": "Cu(acac)* → Cu* + acac*", "rev-vdW-DF2": [0.57, 0.67, 5.7, 7.0, 7.8], "r²SCAN+rVV10": [0.52, 0.65, 5.9, 7.1, 7.9], "optB88-vdW": [0.53, 0.62, 6.3, 7.4, 8.2], "RPBE": [0.96, 1.08, 1.3, 3.3, 4.7], "bonds_at_the_saddle": "Cu–O 2.54 Å", "log10_prefactor": 12.8}, {"step": "acac* → CH3C(O)CHC(CH2)O* + H*", "times": "2", "rev-vdW-DF2": [0.44, 1.16, 1.4, 3.2, 4.5], "r²SCAN+rVV10": [0.18, 1.05, 2.5, 4.1, 5.3], "optB88-vdW": [0.57, 1.29, -0.1, 2.0, 3.5], "RPBE": [0.95, 1.57, -3.0, -0.4, 1.4], "bonds_at_the_saddle": "C–H 1.68 Å", "log10_prefactor": 13.4}, {"step": "CH3C(O)CHC(CH2)O* → CH3C(CH)O* + CH2CO*", "times": "2", "rev-vdW-DF2": [1.32, 1.32, 0.9, 3.3, 5.0], "r²SCAN+rVV10": [1.51, 1.53, -1.4, 1.4, 3.3], "optB88-vdW": [1.31, 1.31, 1.2, 3.5, 5.2], "RPBE": [0.72, 0.98, 4.5, 6.2, 7.5], "bonds_at_the_saddle": "C–C 2.54 Å", "log10_prefactor": 14.9}, {"step": "CH3C(CH)O* → CH3C(C)O* + H*", "times": "2", "rev-vdW-DF2": [0.83, 1.45, -0.7, 1.8, 3.5], "r²SCAN+rVV10": [0.8, 1.48, -1.0, 1.5, 3.3], "optB88-vdW": [0.87, 1.5, -1.2, 1.3, 3.1], "RPBE": [0.86, 1.53, -1.5, 1.1, 2.9], "bonds_at_the_saddle": "C–H 1.86 Å", "log10_prefactor": 14.5}, {"step": "CH3C(C)O* → CH3CC* + O*", "times": "2", "rev-vdW-DF2": [0.29, 1.14, 0.8, 2.9, 4.3], "r²SCAN+rVV10": [0.09, 1.06, 1.7, 3.6, 5.0], "optB88-vdW": [0.25, 1.13, 1.0, 3.0, 4.5], "RPBE": [0.43, 1.39, -1.8, 0.7, 2.5], "bonds_at_the_saddle": "C–O 1.89 Å", "log10_prefactor": 12.9}, {"step": "CH3CC* → CH2CC* + H*", "times": "1/8", "rev-vdW-DF2": [0.68, 1.39, -1.0, 1.3, 2.9], "r²SCAN+rVV10": [0.45, 1.26, 0.4, 2.4, 3.9], "optB88-vdW": [0.76, 1.5, -2.1, 0.3, 2.1], "RPBE": [0.97, 1.7, -4.3, -1.4, 0.6], "bonds_at_the_saddle": "C–H 1.72 Å", "log10_prefactor": 13.5}, {"step": "CH3CC* + H* → CH3CCH*", "times": "13/8", "rev-vdW-DF2": [-0.48, 1.1, 2.6, 4.6, 6.0], "r²SCAN+rVV10": [-0.46, 1.26, 0.9, 3.2, 4.8], "optB88-vdW": [-0.43, 1.13, 2.2, 4.3, 5.7], "RPBE": [-0.37, 1.01, 3.5, 5.3, 6.6], "bonds_at_the_saddle": "C–H 1.43 Å", "log10_prefactor": 14.2}, {"step": "CH3CCH* → CH3CCH(g)", "times": "13/8", "rev-vdW-DF2": [1.36, 1.36, 2.8, 5.2, 6.9], "r²SCAN+rVV10": [1.79, 1.79, -1.7, 1.5, 3.7], "optB88-vdW": [1.25, 1.25, 4.0, 6.2, 7.7], "RPBE": [0.47, 0.47, 12.3, 13.1, 13.1], "log10_prefactor": 17.2}, {"step": "CH2CO* → CH2CO(g)", "times": "2", "rev-vdW-DF2": [0.39, 0.39, 12.1, 12.6, 13.0], "r²SCAN+rVV10": [0.55, 0.55, 10.4, 11.2, 11.8], "optB88-vdW": [0.42, 0.42, 11.7, 12.3, 12.7], "RPBE": [-0.16, 0.0, 13.0, 13.1, 13.1], "log10_prefactor": 16.0}, {"step": "Cu* → Cu(s)", "reaction_energy_eV": {"rev-vdW-DF2": -0.81, "r²SCAN+rVV10": -0.97, "optB88-vdW": -0.76, "RPBE": -0.7}}, {"step": "H* + O* → OH*", "times": "5/2", "rev-vdW-DF2": [-0.57, 1.07, 2.8, 4.7, 6.1], "r²SCAN+rVV10": [-0.5, 1.22, 1.2, 3.4, 5.0], "optB88-vdW": [-0.58, 1.1, 2.5, 4.5, 5.9], "RPBE": [-0.58, 1.05, 3.1, 4.9, 6.3], "bonds_at_the_saddle": "O–H 1.52 Å", "log10_prefactor": 14.1}, {"step": "2 OH* → H2O* + O*", "times": "5/4", "rev-vdW-DF2": [0.55, 0.55, 8.4, 9.3, 9.9], "r²SCAN+rVV10": [0.78, 0.78, 5.9, 7.5, 8.5], "optB88-vdW": [0.56, 0.56, 8.3, 9.3, 9.8], "RPBE": [0.26, 0.34, 10.2, 10.7, 11.0], "bonds_at_the_saddle": "O–H 1.38 Å, H–O 1.11 Å", "log10_prefactor": 14.2}, {"step": "H2O* → H2O(g)", "times": "5/4", "rev-vdW-DF2": [0.31, 0.31, 11.7, 12.1, 12.3], "r²SCAN+rVV10": [0.44, 0.44, 10.2, 10.8, 11.3], "optB88-vdW": [0.32, 0.32, 11.5, 11.9, 12.2], "RPBE": [-0.04, 0.0, 13.0, 13.1, 13.1], "log10_prefactor": 14.8}]}, {"dose": "H2O", "sum": "1/8 CH2CC* + 1/4 CH3CC* + 3/4 O* → 1/4 CH3CCH(g) + 3/8 CO2(g)", "steps": [{"step": "CH2CC* → C2* + CH2*", "times": "1/8", "rev-vdW-DF2": [1.42, 2.03, -8.2, -4.5, -1.9], "r²SCAN+rVV10": [1.23, 1.99, -7.7, -4.1, -1.6], "optB88-vdW": [1.45, 2.05, -8.4, -4.7, -2.1], "RPBE": [1.53, 2.12, -9.1, -5.3, -2.6], "bonds_at_the_saddle": "C–C 2.35 Å", "log10_prefactor": 13.4}, {"step": "C2* + O* → CCO*", "times": "1/8", "rev-vdW-DF2": [-1.55, 1.54, -3.0, -0.2, 1.8], "r²SCAN+rVV10": [-1.17, 1.84, -6.2, -2.8, -0.4], "optB88-vdW": [-1.55, 1.54, -3.0, -0.2, 1.8], "RPBE": [-2.01, 1.5, -2.5, 0.2, 2.2], "bonds_at_the_saddle": "C–O 1.82 Å", "log10_prefactor": 13.4}, {"step": "CCO* + O* → CC(O)O*", "times": "1/8", "rev-vdW-DF2": [0.86, 1.18, 0.2, 2.4, 3.9], "r²SCAN+rVV10": [1.08, 1.3, -1.1, 1.3, 3.0], "optB88-vdW": [0.9, 1.21, -0.1, 2.1, 3.6], "RPBE": [0.78, 1.28, -0.9, 1.5, 3.1], "bonds_at_the_saddle": "C–O 1.79 Å", "log10_prefactor": 12.8}, {"step": "CC(O)O* → CO2* + C*", "times": "1/8", "rev-vdW-DF2": [0.43, 0.76, 5.6, 7.0, 8.0], "r²SCAN+rVV10": [0.47, 0.78, 5.4, 6.9, 7.9], "optB88-vdW": [0.41, 0.75, 5.7, 7.1, 8.1], "RPBE": [0.1, 0.69, 6.3, 7.6, 8.5], "bonds_at_the_saddle": "C–C 2.13 Å", "log10_prefactor": 13.7}, {"step": "CH2* → CH* + H*", "times": "1/8", "rev-vdW-DF2": [0.42, 0.94, 3.5, 5.1, 6.2], "r²SCAN+rVV10": [0.36, 0.93, 3.6, 5.2, 6.3], "optB88-vdW": [0.44, 1.0, 2.9, 4.6, 5.8], "RPBE": [0.44, 1.01, 2.8, 4.5, 5.7], "bonds_at_the_saddle": "C–H 1.83 Å", "log10_prefactor": 13.4}, {"step": "CH* + O* → HCO*", "times": "1/8", "rev-vdW-DF2": [-0.6, 0.91, 3.5, 5.2, 6.4], "r²SCAN+rVV10": [-0.36, 1.05, 2.0, 4.0, 5.4], "optB88-vdW": [-0.63, 0.91, 3.6, 5.3, 6.5], "RPBE": [-0.82, 0.91, 3.5, 5.2, 6.4], "bonds_at_the_saddle": "C–O 1.96 Å", "log10_prefactor": 13.2}, {"step": "HCO* → CO* + H*", "times": "1/8", "rev-vdW-DF2": [-0.88, 0.21, 12.5, 12.7, 12.9], "r²SCAN+rVV10": [-0.99, 0.19, 12.8, 12.9, 13.1], "optB88-vdW": [-0.81, 0.29, 11.6, 12.0, 12.3], "RPBE": [-0.91, 0.2, 12.7, 12.9, 13.0], "bonds_at_the_saddle": "C–H 1.45 Å", "log10_prefactor": 14.6}, {"step": "CH3CC* + H* → CH3CCH*", "times": "1/4", "values": "as above"}, {"step": "CH3CCH* → CH3CCH(g)", "times": "1/4", "values": "as above"}, {"step": "C* + O* → CO*", "times": "1/8", "rev-vdW-DF2": [-2.74, 0.99, 3.0, 4.8, 6.1], "r²SCAN+rVV10": [-2.49, 1.15, 1.2, 3.3, 4.8], "optB88-vdW": [-2.74, 0.99, 3.0, 4.8, 6.1], "RPBE": [-3.07, 0.97, 3.2, 5.0, 6.2], "bonds_at_the_saddle": "C–O 2.02 Å", "log10_prefactor": 13.5}, {"step": "CO* + O* → CO2*", "times": "1/4", "rev-vdW-DF2": [-0.66, 0.68, 6.0, 7.2, 8.1], "r²SCAN+rVV10": [-0.32, 0.81, 4.6, 6.1, 7.1], "optB88-vdW": [-0.69, 0.65, 6.3, 7.5, 8.3], "RPBE": [-1.24, 0.62, 6.6, 7.7, 8.6], "bonds_at_the_saddle": "C–O 1.73 Å", "log10_prefactor": 13.2}, {"step": "CO2* → CO2(g)", "times": "3/8", "rev-vdW-DF2": [0.14, 0.14, 12.6, 12.7, 12.8], "r²SCAN+rVV10": [0.21, 0.21, 11.9, 12.1, 12.2], "optB88-vdW": [0.19, 0.19, 12.1, 12.3, 12.4], "RPBE": [-0.08, 0.0, 13.0, 13.1, 13.1], "log10_prefactor": 14.0}]}]}, "competing_reactions": {"fastest_steps_of_each_reactant_and_ligand": {"Cu(acac)2*": [{"step": "Cu(acac)2* → Cu(acac)* + acac*", "values": "as above"}, {"step": "Cu(acac)2* + H* → Cu(acac)* + Hacac*", "note": "Its top is the highest of several saddles.", "rev-vdW-DF2": [-0.14, 0.66, 5.8, 7.0, 7.9], "r²SCAN+rVV10": [0.23, 0.85, 3.8, 5.3, 6.4], "optB88-vdW": [-0.08, 0.69, 5.5, 6.7, 7.6], "RPBE": [-0.96, 0.73, 5.1, 6.4, 7.4], "bonds_at_the_saddle": "Cu–O 2.03 Å, O–H 1.48 Å", "log10_prefactor": 12.8}, {"step": "Cu(acac)2* → Cu(acac)2(g)", "rev-vdW-DF2": [1.55, 1.55, 1.6, 4.4, 6.4], "r²SCAN+rVV10": [2.0, 2.0, -3.2, 0.4, 2.9], "optB88-vdW": [1.8, 1.8, -1.0, 2.2, 4.5], "RPBE": [-0.94, 0.0, 13.0, 13.1, 13.1], "log10_prefactor": 18.0}], "H2O*": [{"step": "H2O* + O* → 2 OH*", "rev-vdW-DF2": [-0.55, 0.0, 13.0, 12.9, 12.7], "r²SCAN+rVV10": [-0.78, 0.0, 13.0, 13.1, 13.0], "optB88-vdW": [-0.56, 0.0, 13.0, 12.9, 12.6], "RPBE": [-0.26, 0.08, 11.7, 11.7, 11.6], "bonds_at_the_saddle": "O–H 1.38 Å, H–O 1.11 Å", "log10_prefactor": 12.9}, {"step": "H2O* → H2O(g)", "values": "as above"}, {"step": "acac* + H2O* → Hacac* + OH*", "rev-vdW-DF2": [-0.08, 0.06, 11.4, 11.3, 11.2], "r²SCAN+rVV10": [0.0, 0.11, 10.9, 10.9, 10.9], "optB88-vdW": [-0.07, 0.06, 11.4, 11.3, 11.2], "RPBE": [-0.1, 0.2, 9.9, 10.1, 10.2], "bonds_at_the_saddle": "O–H 1.24 Å, O–H 1.18 Å", "log10_prefactor": 11.8}], "acac*": [{"step": "acac* + H2O* → Hacac* + OH*", "values": "as above"}, {"step": "acac* → CH3C(O)CHC(CH2)O* + H*", "values": "as above"}, {"step": "acac* → CH3C(CH)O* + CH3CO*", "rev-vdW-DF2": [1.1, 1.28, -0.8, 1.4, 3.1], "r²SCAN+rVV10": [1.03, 1.26, -0.6, 1.6, 3.2], "optB88-vdW": [1.2, 1.38, -1.9, 0.6, 2.3], "RPBE": [1.09, 1.5, -3.2, -0.5, 1.4], "bonds_at_the_saddle": "C–C 2.19 Å", "log10_prefactor": 12.7}]}, "the_precursor_alone": {"about": "One dose and purge of the precursor on the clean face at 400 °C, in rev-vdW-DF2's simulation.", "gases_given_off_less_taken_up_per_nm2": {"CH2CO(g)": 6.4, "Cu(acac)2(g)": -5.8, "Hacac(g)": 5.2, "H2O(g)": 2.4, "CH3CCH(g)": 2.2, "H2(g)": 0.94, "CO(g)": 0.016}, "left_on_each_nm2": {"CH3C(C)O*": 2.9, "CH2CC*": 1.2, "O*": 1.1, "CH3CC*": 0.085, "CH3C(CH)O*": 0.054}, "one_of_its_routes": "Cu(acac)2(g) → Cu(s) + 4/3 Hacac(g) + 2/3 CH3C(C)O* + 2/3 CH2CO(g)", "steps": [{"step": "Cu(acac)2(g) → Cu(acac)2*", "values": "as above"}, {"step": "Cu(acac)2* → Cu(acac)* + acac*", "values": "as above"}, {"step": "Cu(acac)* → Cu* + acac*", "values": "as above"}, {"step": "acac* → CH3C(O)CHC(CH2)O* + H*", "times": "2/3", "values": "as above"}, {"step": "CH3C(O)CHC(CH2)O* → CH3C(CH)O* + CH2CO*", "times": "2/3", "values": "as above"}, {"step": "CH3C(CH)O* → CH3C(C)O* + H*", "times": "2/3", "values": "as above"}, {"step": "acac* + H* → Hacac*", "times": "4/3", "rev-vdW-DF2": [-0.1, 0.94, 4.2, 5.8, 7.0], "r²SCAN+rVV10": [0.28, 1.18, 1.6, 3.7, 5.2], "optB88-vdW": [-0.1, 0.99, 3.6, 5.4, 6.6], "RPBE": [-0.41, 1.01, 3.3, 5.1, 6.4], "bonds_at_the_saddle": "O–H 1.42 Å", "log10_prefactor": 14.1}, {"step": "Hacac* → Hacac(g)", "times": "4/3", "rev-vdW-DF2": [0.58, 0.58, 10.8, 11.7, 12.3], "r²SCAN+rVV10": [0.81, 0.81, 8.3, 9.7, 10.6], "optB88-vdW": [0.73, 0.73, 9.2, 10.4, 11.2], "RPBE": [-0.42, 0.0, 13.0, 13.1, 13.1], "log10_prefactor": 16.8}, {"step": "CH2CO* → CH2CO(g)", "times": "2/3", "values": "as above"}, {"step": "Cu* → Cu(s)", "values": "as above"}]}, "by_thermodynamics": {"about": "Each reactant's most favourable overall reaction by itself or with the film, whatever its rate, among the calculated solids and this network's gases, by rev-vdW-DF2's free energy at 300 °C.", "Cu(acac)2": {"reaction": "Cu(acac)2(g) → Cu(s) + 9/2 C(s) + 2 CO2(g) + 7/2 CH4(g)", "electronic energy, and free energy at 200, 300 and 400 °C with each gas at 1 bar, in eV": {"rev-vdW-DF2": [-3.47, -6.43, -6.98, -7.52], "r²SCAN+rVV10": [-3.21, -6.17, -6.73, -7.27], "optB88-vdW": [-3.44, -6.4, -6.96, -7.5], "RPBE": [-3.61, -6.57, -7.13, -7.67]}, "agreement": "The functionals agree on the sign at 300 °C, where they differ by up to 0.40 eV, or 6% of its mean size."}, "H2O": "none"}, "decomposition_in_the_gas": {"method": "Single points in Gaussian bases in our DFT code, on PBE0-D3(BJ) structures, for the single steps that a search with the learned potential OrbMol-v2 found likeliest. Saddles have transition-state theory's rates, and bonds that break without one a ceiling, from rejoining at every collision. The rates are for 10 Pa of the vapour in 100 Pa of N2, and are forward ones alone, so less is lost where the products rejoin. Surfaces, chains and routes of several steps aren't counted, and can be far faster. Against 5 measured rates of silanes' and aluminium alkyls' eliminations at high pressure, the rates were off by a mean factor of 18.1 in ωB97M-V, 19.8 in PBE0-D3(BJ) and 86.0 in r²SCAN-D4. As free-energy barriers, in ωB97M-V, 8 differences between them of over 0.2 eV (0.68 on average) were 29% off, and 100% had the right sign. So ωB97M-V missed our pass mark (tenfold, with differences under 50% off and 85% right in sign). No transition metal's rate was checked, nor the slowing at low pressure. These rates aren't in the simulation.", "Cu(acac)2": {"fastest_at_400_°C": "Cu(acac)2 → Cu(acac) + acac", "log10 of a ceiling on the calculated channels' forward rate per second at 200, 300 and 400 °C": {"ωB97M-V": [-11.2, -6.0, -2.1], "PBE0-D3(BJ)": [-11.6, -6.8, -3.0], "r²SCAN-D4": [-8.2, -4.2, -1.4], "ωB97M(2)": [-9.2, -4.1, -0.4]}}, "H2O": {"fastest_at_400_°C": "H2O → OH + H", "log10 of a ceiling on the calculated channels' forward rate per second at 200, 300 and 400 °C": {"ωB97M-V": [-45.4, -36.0, -29.4], "PBE0-D3(BJ)": [-44.1, -35.0, -28.5], "r²SCAN-D4": [-44.1, -34.9, -28.5], "ωB97M(2)": [-45.7, -36.3, -29.6], "CCSD(T)": [-45.7, -36.3, -29.6]}}}}, "simulated_growth": {"about": "Simulated every 25 °C. Growth is the metal's atoms a nm² in the last cycle, and counts from 0.15. It's unlimited, as in chemical vapour deposition, if it's over 30 or if a dose of the precursor by itself still deposits over a quarter as much after 200 to 1,900 s of it, on the shared steps, which lack any traps or routes that this cycle's add. That deposit may then still be changing, by tenfold or more. What one reactant deposits otherwise is named at about that share, and etching is a net loss of the metal. Such rates assume an endless supply of gas. Self-limited growth needn't be saturated, since the cycle may clear the residues that stop a reactant by itself. A window is where growth is self-limited, the metal's share of the deposit is within 9 at.% of the film's, the precursor doesn't go on depositing with its residues, and no foreign solid is named. One is named only if it's favoured at the end of every dose (in unlimited growth, of the precursor's), among the elements and the incomplete set of compounds, nearly all binary, that were calculated. The face also has to hold over one atom a nm² of each of its foreign elements, even if only in whole ligands, so a solid may be favoured within a window too. Of several, the one that gains most for each of its atoms is named, though another may be more stable. Wherever growth passed those tests as self-limited, up to five cycles were also run with the precursor's dose 100 times as long, and likewise with that of any co-reactant with Al or Zn. The precursor's part of a deposit is its metal, and that co-reactant's is all the rest. Unless that part was then under 4.5 atoms a nm², or under 7.5 times the usual growth, whole runs followed with the dose 10 and 100 times as long, and one that swings gives its mean. A rise from one length to the next is steep if each usual dose's length adds over 0.15 atoms a nm², and over a quarter of the usual growth. Growth doesn't count as self-limited where that part passes 45 atoms a nm² (80 for the precursor on a metal, with a co-reactant of Si or B, or with one of Al or Zn where the precursor alone deposits under 0.15) with or after a steep rise, even if it then levels off. Where the hundredfold dose gave under 45, but over 13.5 and over 22.5 times the usual growth, a dose 1,000 times as long was run too, which counts only if its own rise is steep. All those runs start from the clean face, which a longer dose can poison sooner, so a rise can be missed. The amounts are given up to 400 °C, and not for the further runs. All four functionals put every checked deposition from a halide, a carbonyl or RuO4 too far uphill, by about half of its enthalpy's mean size, so a lack of growth, or etching, may be false even where they agree.", "doubt": "At 525 °C in rev-vdW-DF2; 525 °C in optB88-vdW the deposit rises in step with the precursor's dose, though the precursor alone deposits almost nothing. That run has only the shared steps, and may crowd the precursor's own O, N or Si differently, so either result may be false. As the precursor lands, a ligand already lets go of much of its hold on the metal, so its binding includes that, and its first barriers aren't those of the whole molecule. Whether a search finds such a form is partly chance, and can make similar precursors' binding differ by over 2 eV. The precursor's carbon has no sink in the model's main runs, so any that stays shuts the face, and limits the growth by assumption. A lack of deposition by the precursor alone, or a window's upper end, is therefore no sign that it's stable. In the other limit, if its carbon can also become graphite with no barrier, which may be too easy, the precursor alone first goes on depositing at 450 °C in rev-vdW-DF2. Only bare C atoms and chains become graphite, so any other fragments can jam the face, and delay that by over 100 K. Near or below the simulated amounts of O*, DFT's layers rebuild the face or react, so their saturation is unsure, and a real face may go on reacting.", "rev-vdW-DF2": {"outcomes": {"50 to 125 °C": "no growth of Cu, with solid CuO favoured", "150 to 375 °C": "no growth of Cu, with solid C favoured", "400 to 450 °C": "self-limited growth, with solid C favoured", "475 °C": "self-limited growth", "500 to 525 °C": "growth; the deposit rises steeply with a longer dose of Cu(acac)2, to several layers", "550 to 650 °C": "unlimited growth, with solid C favoured"}, "°C": [100, 150, 200, 250, 300, 350, 400], "Cu in a cycle": [0.01, 0, 0, 0.0055, 0.017, 0, 0.24], "Cu from the precursor alone, with no sink for its carbon": [0, 0.023, 0, 0, 0, 0.013, 0], "Cu from the precursor alone, if its residues can form solids, and its carbon graphite, with no barrier": [0, 0.023, 0, 0, 0, 0.013, 0], "atoms a nm² in a cycle with longer doses of Cu(acac)2": {"400 °C": {"times as long": [1, 10, 100], "Cu": [0.24, 0.29, 4.4]}}, "still_changing_in_the_last_cycle": "300 to 325 °C", "earlier_cycles_that_did_grow_where_the_last_doesn't,_if_ten_or_more": {"50 °C": 12, "75 °C": 11, "100 °C": 10, "125 °C": 12, "150 °C": 16, "325 °C": 12, "350 °C": 13}, "C left in broken ligands by its first dose": [0.7, 4.1, 11, 17, 17, 14, 13], "at_375_°C_where_the_cycles_give_no_growth": {"left_on_each_nm2": {"CH3C(C)O*": 5.1, "O*": 4.5, "CH2CC*": 0.67}, "most_limiting_step": "CH2CC* → C2* + CH2*, in the dose and purge of H2O. Its barrier on the bare face is 2.03 eV. Made ten times faster both ways, it raises the growth a few cycles later from 0.042 to 0.72, the most of 21 tried that pile up no residue. Over the last 20 of 200 more cycles the mean growth is 2.1 with that haste, and 0.042 without."}}, "r²SCAN+rVV10": {"outcomes": {"50 to 100 °C": "no growth of Cu, with solid CuO favoured", "125 °C": "no growth of Cu, with solid C favoured", "150 °C": "no growth of Cu", "175 to 350 °C": "no growth of Cu, with solid C favoured", "375 to 425 °C": "self-limited growth, with solid C favoured", "450 to 650 °C": "self-limited growth"}, "°C": [100, 150, 200, 250, 300, 350, 400], "Cu in a cycle": [0, 0.018, 0, 0, 0, 0.019, 1.8], "Cu from the precursor alone, with no sink for its carbon": [0, 0, 0.015, 0, 0, 0, 0.0055], "Cu from the precursor alone, if its residues can form solids, and its carbon graphite, with no barrier": [0, 0, 0.015, 0, 0, 0, 0.0079], "still_changing_in_the_last_cycle": "125 and 175 °C", "earlier_cycles_that_did_grow_where_the_last_doesn't,_if_ten_or_more": {"50 °C": 14, "75 °C": 17, "100 °C": 21, "200 °C": 14}, "C left in broken ligands by its first dose": [6.8, 13, 16, 13, 17, 17, 16], "at_350_°C_where_the_cycles_give_no_growth": {"left_on_each_nm2": {"O*": 4.5, "CH3C(C)O*": 3.4, "CH3C(CH)O*": 1.6, "CH2CC*": 0.62}, "most_limiting_step": "CH2CC* → C2* + CH2*, in the dose and purge of H2O. Its barrier on the bare face is 1.99 eV. Made ten times faster both ways, it raises the growth a few cycles later from 0.018 to 0.19, the most of 23 tried that pile up no residue. Over the last 20 of 200 more cycles the mean growth is 0.38 with that haste, and 0.014 without."}}, "optB88-vdW": {"outcomes": {"50 to 150 °C": "no growth of Cu, with solid CuO favoured", "175 °C": "no growth of Cu, with solid Cu2O favoured", "200 to 375 °C": "no growth of Cu, with solid C favoured", "400 to 425 °C": "self-limited growth, with solid C favoured", "450 to 475 °C": "self-limited growth", "500 to 525 °C": "growth; the deposit rises steeply with a longer dose of Cu(acac)2, to several layers", "550 to 650 °C": "unlimited growth, with solid C favoured"}, "°C": [100, 150, 200, 250, 300, 350, 400], "Cu in a cycle": [0, 0, 0, 0, 0.018, 0, 0.15], "Cu from the precursor alone, with no sink for its carbon": [0, 0.022, 0, 0, 0, 0.019, 0.014], "Cu from the precursor alone, if its residues can form solids, and its carbon graphite, with no barrier": [0, 0.022, 0, 0, 0, 0.022, 0.019], "atoms a nm² in a cycle with longer doses of Cu(acac)2": {"400 °C": {"times as long": [1, 10, 100], "Cu": [0.15, 0.24, 6.7]}}, "still_changing_in_the_last_cycle": "325 °C", "earlier_cycles_that_did_grow_where_the_last_doesn't,_if_ten_or_more": {"50 °C": 19, "75 °C": 16, "100 °C": 12, "125 °C": 11, "150 °C": 12, "175 °C": 18, "325 °C": 12, "350 °C": 14}, "C left in broken ligands by its first dose": [0.034, 0.45, 4.9, 16, 17, 15, 12], "at_375_°C_where_the_cycles_give_no_growth": {"left_on_each_nm2": {"CH3C(C)O*": 5.4, "O*": 4.5, "CH2CC*": 0.29, "CH3C(CH)O*": 0.13}, "most_limiting_step": "CH2CC* → C2* + CH2*, in the dose and purge of H2O. Its barrier on the bare face is 2.05 eV. Made ten times faster both ways, it raises the growth a few cycles later from 0.013 to 0.22, the most of 17 tried that pile up no residue. Over the last 20 of 200 more cycles the mean growth is 0.33 with that haste, and 0.013 without."}}, "RPBE": {"outcomes": {"50 to 650 °C": "no growth of Cu"}, "°C": [100, 150, 200, 250, 300, 350, 400], "Cu in a cycle": [0, 0, 0, 0, 0, 0, 0], "Cu from the precursor alone, with no sink for its carbon": [0, 0, 0, 0, 0, 0, 0], "Cu from the precursor alone, if its residues can form solids, and its carbon graphite, with no barrier": [0, 0, 0, 0, 0, 0, 0], "C left in broken ligands by its first dose": [0, 0, 0, 0, 0, 0, 0], "at_400_°C_where_the_cycles_give_no_growth": {"left_on_each_nm2": {}, "most_limiting_step": "Cu(acac)2* → Cu(acac)* + acac*, in the dose and purge of Cu(acac)2. Its barrier on the bare face is 0.00 eV. Made ten times faster both ways, it raises the growth a few cycles later from 8.5e-08 to 1.4e-07, the most of 20 tried that pile up no residue. Over the last 20 of 200 more cycles the mean growth is 1.4e-07 with that haste, and 8.5e-08 without."}}, "rev-vdW-DF2, if every adsorbate crowds every other": {"50 °C": "no growth of Cu, with solid Cu2O favoured", "75 to 100 °C": "no growth of Cu", "125 to 400 °C": "no growth of Cu, with solid C favoured", "425 °C": "self-limited growth, with solid C favoured", "450 to 500 °C": "self-limited growth", "525 to 550 °C": "growth; the deposit rises steeply with a longer dose of Cu(acac)2, to several layers", "575 to 650 °C": "unlimited growth, with solid C favoured"}}, "one_simulated_cycle": {"about": "Cycle 38 of rev-vdW-DF2's simulation at 400 °C, on each nm². Only the largest amounts are given.", "doses": [{"dose": "Cu(acac)2", "gases_given_off_less_taken_up": {"H2O(g)": 0.6, "CH2CO(g)": 0.49, "Cu(acac)2(g)": -0.24, "CH3CCH(g)": 0.086}, "left_after_its_purge": {"CH3C(C)O*": 4.6, "O*": 4.4, "CH2CC*": 1.1, "CH3CC*": 0.099}}, {"dose": "H2O", "gases_given_off_less_taken_up": {"CH3CCH(g)": 0.36, "H2O(g)": -0.3, "CO(g)": 0.057, "CO2(g)": 0.048, "HCHO(g)": 0.029}, "left_after_its_purge": {"CH3C(C)O*": 4.6, "O*": 4.5, "CH2CC*": 0.8}}]}, "simulated_window_up_to_400_°C": {"rev-vdW-DF2": "none", "r²SCAN+rVV10": "none", "optB88-vdW": "none", "RPBE": "none", "agreement": "No functional has one.", "rev-vdW-DF2, if every adsorbate crowds every other": "none", "self-limited growth, without the window's other conditions": {"rev-vdW-DF2": "400 °C", "r²SCAN+rVV10": "375 to 400 °C", "optB88-vdW": "400 °C", "RPBE": "none"}}}